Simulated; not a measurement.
{"formula": "YUF6", "space_group": "Fm-3m", "property": "electric field gradients and quadrupole couplings", "method": {"name": "r²SCAN+U (U = 1 eV on uranium)", "program": "dft", "known_error": "In our tests on 74 crystals, none a known magnet or with a U, 83 quadrupole couplings lay typically 10% from the measured ones, but small ones can be far off, and in four salts with nearly degenerate d orbitals Fe's Mössbauer splittings were mostly 1.6 to 3 times too large."}, "notes": ["The gradients are for atoms at rest. Vzz is the tensor's principal value of largest size.", "Spin–orbit coupling is left out, which can move the gradients at and beside U. In our tests it moved some heavy elements' by next to nothing, and Bi's in Bi₂Se₃ by over half.", "The gradients are those of the magnetic state, whose order, uneven filling of the orbitals or slight distortion can give a site a gradient or an asymmetry that the structure's symmetry forbids. Where it makes a site's atoms differ, the largest is given.", "The remaining notes are on the crystal's structure and ground state.", "The ground state's moments on uranium are the spins alone, without the orbital moments that spin–orbit coupling brings. The real moments on uranium, and their order, may be quite different, or they may vanish.", "In our tests on UO₂, CeO₂ and CeF₃, the gap in r²SCAN+U was about 1 to 3 eV too narrow (against the measured gaps in Chen and Kaltsoyannis, J. Phys. Chem. C 126, 11426, 2022; Lukens et al., Chemical Science, 2023; and Itoh et al., Journal of Luminescence, 2009).", "With spin–orbit coupling a gap in r²SCAN+U is usually too narrow, so it needn't be nearer the real one than the gap without.", "r²SCAN+U can choose the wrong magnetic order, or give one to a crystal that really has none."], "caution": "The crystal's structure or ground state is in some doubt; see the notes after the results.", "structure": {"cell": {"a": 9.022}, "sites": [["Y", "4a", 0, 0, 0], ["U", "4b", 0.5, 0.5, 0.5], ["F", "24e", 0.2413, 0, 0]], "relaxed_in": "r²SCAN+U (U = 1 eV on uranium)", "starting_structure": "a calculated one from the Alexandria database"}, "values": {"sites": {"Y": {"Vzz_1e21_V_per_m2": 0.0}, "U": {"Vzz_1e21_V_per_m2": 0.0}, "F": {"Vzz_1e21_V_per_m2": 3.4, "asymmetry": 0.0, "Vzz_axis": "along ⟨100⟩ (along its bonds to U and Y)"}}}, "ground_state": {"method": "r²SCAN+U", "program": "dft", "energy_above_hull_meV_per_atom": 154, "magnetic_order": "ferromagnetic", "kind_of_order_is_decided_in_this_method": false}, "notes_on_the_results": {"notes": ["Among the atoms of F, Vzz lies along 3 different directions.", "By Löwdin's projections, F's p orbital along the axis of Vzz holds 1.82 electrons, and the two across it 1.90 each on average. These counts move charge from anions to cations, so they compare only between sites with like neighbours, and to about 0.03 electron. In our tests an imbalance of under 0.2 electron followed the gradient poorly.", "The remaining notes are on the crystal's structure and ground state.", "The magnetic order is undecided, since the lowest states are too close to rank with confidence.", "The gap depends on the order: in r²SCAN+U and on the same k-points, another state, with opposed spins and no net moment, has a gap that is 0.06 eV wider.", "The electrons with a U may settle in several states, and this is the lowest that a search found in this cell."]}, "run_times": {"this_property": ["r²SCAN+U single point with electric field gradients (8 atoms, 6×6×6 k-mesh, spin-polarised): 12 s on 4 vCPUs (AMD EPYC).", "r²SCAN+U single point (8 atoms, 6×6×6 k-mesh, spin-polarised): 9 s on 4 vCPUs (AMD EPYC).", "Together these used 84 vCPU-seconds."]}}